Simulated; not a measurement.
{"material": "amorphous Si₉₅Al₅ oxynitride with 50% N", "nominal_atomic_percent": {"Al": 1.94, "N": 30.62, "O": 30.62, "Si": 36.82}, "how_its_cells_were_made": "The learned potential PET-MAD-S 1.6 cooled 6 melts of about 98 atoms (starting temperature 4000 to 4300 K) at 87 to 94 K/ps, with its pressure corrected to DFT's, to 45% of their starting temperature, and then to 300 K in a few ps. VASP, in r²SCAN+rVV10 without spin, then relaxed each glass's atoms and volume at 0 K. Springs kept the hot anions from pairing. So fast a quench leaves more disorder than a real glass has, and the composition may really crystallise or unmix.", "cell": "Number 6 of 6. One cell's values scatter about the glass's.", "atoms_in_the_cell": {"Al": 2, "N": 30, "O": 30, "Si": 36}, "structure": {"method": "A learned potential's quench, last relaxed in r²SCAN+rVV10 by our DFT code.", "cubic_cell_side_angstrom": 10.436, "positions_angstrom": {"Al": [[10.09, 6.66, 8.89], [3.81, 3.11, 3.2]], "N": [[1.87, 6.63, 5.3], [8.07, 4.99, 3.04], [7.7, 8.94, 1.22], [7.12, 2.68, 8.43], [5.31, 4.15, 2.73], [7.45, 0.95, 6.16], [9.88, 0.02, 7.37], [0.94, 3.04, 6.23], [10.08, 3.35, 3.49], [6.5, 3.04, 0.37], [0.47, 3.49, 0.74], [3.39, 2.5, 4.94], [7.35, 10.05, 8.86], [6.14, 5.82, 4.6], [5.9, 3.21, 5.98], [0.27, 7.59, 7.42], [5.06, 6.08, 6.75], [0.29, 5.92, 2.4], [8.6, 7.71, 3.62], [8.71, 3.2, 5.59], [2.28, 9.17, 3.57], [10.13, 5.01, 7.64], [4.58, 1.8, 2.1], [5.53, 0.58, 10.18], [0.35, 2.26, 8.8], [9.69, 5.84, 5.2], [7.61, 9.9, 3.84], [8.4, 8.76, 6.37], [0.86, 1.16, 4.6], [7.32, 2.22, 3.21]], "O": [[10.03, 9.95, 2.82], [2.18, 4.32, 8.24], [6.37, 5.52, 9.16], [4.0, 9.68, 8.64], [2.77, 7.33, 1.63], [4.56, 0.96, 6.88], [0.4, 9.08, 5.2], [4.93, 8.87, 2.41], [3.14, 9.07, 6.17], [6.14, 8.36, 5.34], [0.75, 8.57, 1.1], [8.6, 7.42, 9.46], [4.61, 3.76, 8.84], [2.12, 0.83, 7.08], [3.88, 6.34, 9.06], [5.41, 0.92, 4.51], [5.82, 8.12, 8.13], [2.92, 1.96, 0.1], [9.63, 9.71, 9.99], [4.03, 7.43, 4.34], [8.61, 1.66, 0.05], [1.47, 10.14, 9.21], [0.55, 0.92, 0.83], [6.24, 6.68, 1.95], [2.2, 3.59, 2.44], [0.82, 6.4, 10.18], [3.15, 10.04, 1.07], [2.96, 4.58, 0.27], [7.49, 5.02, 6.83], [5.52, 8.32, 10.42]], "Si": [[1.2, 6.99, 1.19], [7.02, 1.56, 9.86], [4.82, 1.93, 5.61], [8.27, 8.9, 9.99], [6.18, 3.89, 9.36], [3.41, 4.8, 9.17], [0.73, 0.72, 8.17], [2.64, 8.04, 4.92], [2.2, 3.25, 0.73], [0.8, 10.0, 3.92], [10.08, 8.91, 6.62], [0.57, 6.43, 6.21], [0.65, 9.88, 0.18], [5.98, 2.77, 1.98], [8.11, 10.21, 7.25], [7.01, 0.9, 4.36], [6.09, 8.21, 1.48], [6.35, 5.44, 2.98], [0.77, 3.66, 7.83], [9.33, 6.17, 3.53], [3.3, 8.83, 2.18], [5.35, 6.6, 8.36], [7.31, 2.53, 6.75], [8.6, 9.18, 2.68], [10.32, 2.57, 4.99], [8.37, 3.46, 3.65], [10.16, 2.11, 0.03], [8.99, 4.82, 6.33], [6.05, 4.91, 6.02], [5.23, 7.04, 5.31], [2.03, 1.86, 5.66], [0.54, 4.19, 2.32], [4.12, 0.94, 0.73], [5.57, 9.46, 9.21], [7.67, 8.53, 4.88], [3.53, 10.19, 7.22]]}}, "density": {"method": "The volume that VASP's r²SCAN+rVV10 gave after the learned potential's quench.", "known_error": "It was 4% from the measured density (root mean square) in 45 oxide glasses and dense films.", "g_per_cm3": 2.87}, "thermal_conductivity": {"method": "Calculated by the harmonic theory of Allen and Feldman, in r²SCAN+rVV10 without spin, by our plane-wave PAW DFT code. That relaxed the cell's atoms again at its volume, to 0.003 eV/Å, and found its force constants by perturbation theory, at 500 eV and Γ. They were interpolated to 4×4×4 wavevectors, with the long-ranged forces of the Born charges. A mode's diffusivity sums its couplings to the others by the heat flux, and we gave that sum's delta function a Gaussian's standard deviation of 1.7 meV, which is four spacings of the lower half of the modes. The modes have Bose–Einstein statistics, and the structure is frozen at every temperature. Anharmonicity, the long free paths of sound waves, any electrons' heat and a film's interfaces are left out.", "known_error": "It usually reads low, and it failed its check on films. For about 55 bulk oxide glasses at room temperature, it gave a median 0.8 of the measured value, and 0.65 to 1.1 for eight in ten. About a quarter of those were measured as diffusivities, which we multiplied by our own heat capacities. For 19 oxide and nitride films the median was 0.8 too, but that range was 0.5 to 1.6, and it predicted the changes between one laboratory's films no better than assuming none. In–Zn and In–Ga–Zn oxides read 0.45 to 0.75, and no oxide of Hf or Zr could be checked. Other temperatures are nearly unchecked, and the cold values can be much lower still, as Si₃N₄'s was at 100 K.", "cautions": ["Some of these results are doubtful; see the notes after them."], "at_300_k_w_per_m_k": 1.21, "along_x_y_and_z_at_300_k_w_per_m_k": [1.26, 1.17, 1.18], "by_temperature_w_per_m_k": {"100 K": 0.476, "150 K": 0.742, "200 K": 0.943, "250 K": 1.09, "300 K": 1.21, "400 K": 1.36, "500 K": 1.46, "600 K": 1.52}, "notes_on_the_results": {"cautions": ["In this cell, halving or doubling the Gaussian changes the value at 100 K by 12%."]}}, "dielectric_response": {"method": "Perturbation theory in r²SCAN+rVV10 by our DFT code, on a shifted 2×2×2 mesh, with the ions' part from the harmonic modes at Γ. One soft mode can dominate that part in a cell.", "known_error": "These weren't themselves checked against measurements. In 356 oxide cells both constants were a median 2% above those of a method in VASP, whose static constant erred by about 25% against measured oxides. That one was 1.6 to 1.8 times too high for five of nine films with much La or Zr, and only 0.4 to 0.6 of the four highest measured constants, those of Nb₂O₅, SrTa₂O₆, LaLuO₃ and a bismuth borate.", "electronic_dielectric_constant": 3.26, "static_dielectric_constant": 6.89, "mean_born_charges_e": {"Al": 2.81, "N": -2.24, "O": -1.87, "Si": 3.27}}, "run_times": ["r²SCAN+rVV10 relaxation, perturbation theory with a field and Allen–Feldman sums in our DFT code (98 atoms): 347 s on 16 vCPUs (AMD EPYC)."]}